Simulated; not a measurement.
{"formula": "Rb2Sn2(NH3)", "space_group": "P2_1/c", "property": "spin–orbit splittings at the band edges", "method": {"name": "r²SCAN with spin–orbit coupling", "program": "dft", "known_error": "In our tests on 11 semiconductors with no atom heavier than tellurium, r²SCAN's split-off energies were typically 5% under the measured ones (in Carrier and Wei, arXiv:cond-mat/0403409), while its gaps are usually too narrow, and its spin splittings have had only one test against measurement (Sakano et al., arXiv:1205.3005)."}, "notes": ["The bands, and so the gap, were made self-consistent with spin–orbit coupling, with no atom moved.", "The crystal has an inversion, which with time reversal keeps every level twofold, so no band's spins are split.", "Coordinates of k are in the reciprocal axes of the conventional cell.", "The remaining notes are on the crystal's structure and ground state.", "The gap in r²SCAN+rVV10 is typically 20 to 30% too narrow, by our tests."], "structure": {"cell": {"a": 13.245, "b": 9.344, "c": 13.112, "beta": 107.84}, "sites": [["Rb", "4e", 0.0347, 0.1965, 0.491], ["Rb", "4e", 0.0762, 0.5506, 0.3208], ["Rb", "4e", 0.3678, 0.2194, 0.5805], ["Rb", "4e", 0.4135, 0.7104, 0.5634], ["Sn", "4e", 0.1878, 0.5826, 0.8518], ["Sn", "4e", 0.1894, 0.5185, 0.6324], ["Sn", "4e", 0.217, 0.2139, 0.2899], ["Sn", "4e", 0.3855, -0.0004, 0.3149], ["N", "4e", 0.1733, 0.5649, 0.1345], ["N", "4e", 0.4232, 0.5737, 0.3545], ["H", "4e", 0.1945, 0.5659, 0.0655], ["H", "4e", 0.2004, 0.66, 0.1719], ["H", "4e", 0.2144, 0.0164, 0.6814], ["H", "4e", 0.3712, 0.0097, 0.8466], ["H", "4e", 0.3781, 0.6627, 0.3264], ["H", "4e", 0.4632, 0.5533, 0.3003]], "relaxed_in": "r²SCAN+rVV10", "starting_structure": "a calculated one from the Materials Project"}, "values": {"r²SCAN_gap_without_the_coupling_eV": 1.52, "r²SCAN_gap_with_the_coupling_eV": 1.49, "valence_top_at": "Γ", "conduction_bottom_at": "zone-boundary point k = (0.5, 0.5, −0.5)", "valence_spin_splitting_meV": 0, "valence_spin_splitting_coefficient_α_eV_Å": 0, "conduction_spin_splitting_meV": 0, "conduction_spin_splitting_coefficient_α_eV_Å": 0}, "ground_state": {"method": "r²SCAN+rVV10", "program": "dft", "energy_above_hull_meV_per_atom": 0, "magnetic_order": "none"}, "notes_on_the_results": {"notes": ["Without the coupling, neither edge is a threefold level that lies clear of the other bands, so no split-off energy is given."]}, "run_times": {"this_property": ["r²SCAN single point, 2 runs (64 atoms): 12 s (8 k-points) and 24 s (24 k-points) on 16 vCPUs (AMD EPYC).", "r²SCAN single point with band energies, 3 runs (64 atoms, 8 k-points): from 22 s (bands at 10 k-points) to 66 s (bands at 45 k-points) on 16 vCPUs (AMD EPYC), summing to 2.3 min.", "r²SCAN+SOC single point with band energies (64 atoms, 8 k-points, with a search for the band edges over many further k-points): 81 s on 16 vCPUs (AMD EPYC).", "Together these used 67 vCPU-minutes."]}}